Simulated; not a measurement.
{"formula": "BaLa2TiN4", "space_group": "Cmcm", "property": "Raman spectrum", "method": {"name": "harmonic modes at Γ, from force constants, Born charges and Raman tensors by perturbation theory in r²SCAN, with Placzek's formula for a powder's areas at 532 nm and 300 K, off resonance", "program": "The DFT code, with our own scripts for the modes, their symmetries and their areas", "known_error": "In our tests on 40 insulators, half of 110 measured Raman lines were met within 1.4%, and nine in ten within 7%; none of those crystals had an imaginary mode at Γ."}, "notes": ["Strongest means of largest area. Widths aren't calculated, and a narrow line may stand taller.", "Only a few kinds of bond are examined in naming a mode's motion, so it may also stretch others.", "The remaining notes are on the crystal's structure and ground state.", "The gap in r²SCAN is typically 20 to 30% too narrow, by our tests."], "caution": "Some of these results are doubtful; see the notes after them.", "values": {"lines_allowed_by_symmetry": 21, "strongest_line_cm-1": null, "strongest_line_percent_of_area": null, "strongest_line_efficiency_1e-9_per_cm_per_sr": null, "total_efficiency_1e-9_per_cm_per_sr": null, "lines": [{"frequency_cm-1": 59, "symmetry": "B1g", "area_percent_of_strongest": null, "kinetic_energy_and_motion": "Ba 97%"}, {"frequency_cm-1": 68, "symmetry": "Ag", "area_percent_of_strongest": null, "kinetic_energy_and_motion": "Ba 81%"}, {"frequency_cm-1": 76, "symmetry": "B3g", "area_percent_of_strongest": null, "kinetic_energy_and_motion": "Ba 86%"}, {"frequency_cm-1": 82, "symmetry": "B1g", "area_percent_of_strongest": null, "kinetic_energy_and_motion": "La 86%"}, {"frequency_cm-1": 96, "symmetry": "B2g", "area_percent_of_strongest": null, "kinetic_energy_and_motion": "La 100%"}, {"frequency_cm-1": 119, "symmetry": "B3g", "area_percent_of_strongest": null, "kinetic_energy_and_motion": "La 78%"}, {"frequency_cm-1": 127, "symmetry": "Ag", "area_percent_of_strongest": null, "kinetic_energy_and_motion": "La 83%"}, {"frequency_cm-1": 151, "symmetry": "B1g", "area_percent_of_strongest": null, "kinetic_energy_and_motion": "Ti 43%, N 43%"}, {"frequency_cm-1": 169, "symmetry": "Ag", "area_percent_of_strongest": null, "kinetic_energy_and_motion": "N 32%, Ti 31%, La 28%"}, {"frequency_cm-1": 175, "symmetry": "B3g", "area_percent_of_strongest": null, "kinetic_energy_and_motion": "La 91%"}, {"frequency_cm-1": 188, "symmetry": "Ag", "area_percent_of_strongest": null, "kinetic_energy_and_motion": "La 86%"}, {"frequency_cm-1": 236, "symmetry": "B3g", "area_percent_of_strongest": null, "kinetic_energy_and_motion": "N 97%"}, {"frequency_cm-1": 274, "symmetry": "B2g", "area_percent_of_strongest": null, "kinetic_energy_and_motion": "N 100%"}, {"frequency_cm-1": 283, "symmetry": "B3g", "area_percent_of_strongest": null, "kinetic_energy_and_motion": "Ti 59%, N 26%, La 15%"}, {"frequency_cm-1": 297, "symmetry": "B1g", "area_percent_of_strongest": null, "kinetic_energy_and_motion": "N 83%, Ti 16%"}, {"frequency_cm-1": 386, "symmetry": "B3g", "area_percent_of_strongest": null, "kinetic_energy_and_motion": "N 95%"}, {"frequency_cm-1": 399, "symmetry": "Ag", "area_percent_of_strongest": null, "kinetic_energy_and_motion": "N 95%"}, {"frequency_cm-1": 434, "symmetry": "B1g", "area_percent_of_strongest": null, "kinetic_energy_and_motion": "N 68%, Ti 32%; stretches Ti–N"}, {"frequency_cm-1": 465, "symmetry": "Ag", "area_percent_of_strongest": null, "kinetic_energy_and_motion": "N 66%, Ti 32%"}, {"frequency_cm-1": 729, "symmetry": "B3g", "area_percent_of_strongest": null, "kinetic_energy_and_motion": "N 74%, Ti 26%; stretches Ti–N"}, {"frequency_cm-1": 738, "symmetry": "Ag", "area_percent_of_strongest": null, "kinetic_energy_and_motion": "N 89%; stretches Ti–N"}], "optical_modes_by_where_symmetry_allows_them": {"Raman": "7Ag + 5B1g + 2B2g + 7B3g", "infrared": "8B1u + 8B2u + 5B3u", "neither Raman nor infrared": "3Au"}, "mean_electronic_permittivity": 7.25}, "structure": {"cell": {"a": 3.668, "b": 12.77, "c": 12.498}, "sites": [["Ba", "4c", 0, 0.1021, 0.25], ["La", "8f", 0, 0.3705, 0.0391], ["Ti", "4c", 0, 0.8266, 0.25], ["N", "4a", 0, 0, 0], ["N", "4c", 0, 0.3981, 0.25], ["N", "8f", 0, 0.2582, 0.6278]], "relaxed_in": "r²SCAN", "starting_structure": "a calculated one from the Alexandria database"}, "ground_state": {"method": "r²SCAN", "program": "dft", "energy_above_hull_meV_per_atom": 35, "magnetic_order": "none"}, "notes_on_the_results": {"notes": ["By the unsettled areas, the line of largest area, at 738 cm⁻¹ and of symmetry Ag, has an efficiency of 650 × 10⁻⁹ per cm and steradian, and 21% of the area of all the lines. Together, they have 3067 × 10⁻⁹ per cm and steradian.", "The line at 127 cm⁻¹ is 72% as strong as the strongest, so the calculation's error could make them change places.", "No strongest line or area counts as a value, since the structure is unstable as calculated.", "In the vibration at 738 cm⁻¹, with the largest move of an atom taken as 0.1 Å, the first-order changes of length include −0.01 to +0.12 Å for Ti–N (1.87 to 2.05 Å long, and changing most at 1.87) and −0.10 to 0.00 Å for La–N (2.52 to 2.70 Å long, and changing most at 2.53).", "For the three strongest lines by the unsettled areas, the sites with at least 15% of the kinetic energy are: N3 (88%) in the Ag line at 738 cm⁻¹; La (83%) in the Ag line at 127 cm⁻¹; La (78%) in the B3g line at 119 cm⁻¹. An element's sites are numbered in the structure's order.", "With a least direct gap of only 1.45 eV in r²SCAN, the Raman strengths are rough, and in our test a gap of 1.2 eV gave ZnO the wrong strongest line. They grow fast as a gap narrows, so any error in the gap shows in them, and a laser of 2.33 eV that is near the real gap, or above it, gives other strengths, by resonance.", "An imaginary frequency means that in r²SCAN the crystal would distort along that vibration. Moving the atoms along the vibration at 57i cm⁻¹ would lower the space group to Cmc2_1.", "An imaginary mode, B1u at 57i cm⁻¹, isn't Raman-active, and so isn't among the lines.", "Its harmonic spectrum, by frozen waves, has a mode of 57i cm⁻¹ at Γ, so the crystal may distort at 0 K, and all of this is for the undistorted structure."]}, "run_times": {"this_property": ["r²SCAN DFPT Γ-point phonons, permittivity and Born charges with their ground state (16 atoms, 80 k-points, further k-points of its own for the field's response): 71 s on 16 vCPUs (AMD EPYC).", "r²SCAN DFPT Raman tensors and χ⁽²⁾ with their ground state (16 atoms, 72 k-points, 300-point k-mesh for the density and further k-points of its own for the field's response): 11 min on 16 vCPUs (Intel Xeon).", "Together these used 3.2 vCPU-hours."]}}